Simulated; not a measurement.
{"reaction": "Ti(SiMe3)(NMe2)3 → Ti(NMe2)3 + SiMe3", "what": "Loss of SiMe3 from tris(dimethylamido)(trimethylsilyl)titanium as a radical, in the gas", "ligands": {"SiMe3": "trimethylsilyl", "NMe2": "dimethylamido"}, "about": "Each species is calculated as one uncharged molecule in vacuum, in its lowest form found, whatever its form in a real solid, liquid or vapour. Molecules are chosen to fill series, and some have never been made.", "series": ["Loss of SiMe3 from M(SiMe3)(NMe2)3 as a radical, in the gas", "Loss of X from Ti(NMe2)3X as a radical, in the gas", "Loss of SiMe3 from Ti(SiMe3)Z3 as a radical, in the gas"], "method": {"program": "The DFT code, in Gaussian basis sets, with all electrons and scalar relativity (X2C).", "structures": "Shapes, conformers and spins were searched with the learned potential OrbMol-v2. The lowest few of each spin were then relaxed in PBE0-D3(BJ), which also gave the harmonic vibrations. That used x2c-TZVPPall on C and H, and the energies' basis on other atoms.", "energies": "Single points on those structures, each with a search for lower electronic states, in x2c-TZVPPall (quadruple zeta from K on) with added diffuse functions, and with no counterpoise correction. Open shells are unrestricted, and so is a singlet where that lowers it. Each species has the spin that is lowest in ωB97M-V, which is the main method. ωB97M(2) is a double hybrid. Its second-order term can fail badly for a partly filled d shell, above all in the first row.", "CCSD(T)": "On restricted Hartree–Fock orbitals, in x2c-TZVPPall, plus MP2's change on going to x2c-QZVPPall with added diffuse functions. Hf to Hg instead have cc-pwCVTZ-PP and cc-pwCVQZ-PP, with core potentials. The valence is correlated, with any shells just under it, and the rest is frozen. It isn't extrapolated to a complete basis.", "thermal_terms": "An ideal gas at 1 bar, of rigid rotors with PBE0-D3(BJ)'s unscaled harmonic vibrations. The entropy of modes under about 100 cm⁻¹ is damped by Grimme's formula. Only one conformer counts, so entropies and free energies of floppy molecules are rough. All the methods share these terms, and the spin–orbit shift.", "charges_and_bond_orders": "Intrinsic charges and spin populations come from the DFT code's own form of intrinsic atomic orbitals, and bond orders are Wiberg–Mayer indices in similar orbitals.", "spin_orbit_coupling": "Only degenerate radicals' first-order lowering is counted, from their PBE0 orbitals, or for a free atom from the DFT code's built-in PBE atom."}, "check_against_measurements": "This reaction counts as unchecked, as the check had too few cases like it. On 30 measured transition metals' bond enthalpies (nearly all to F, Cl or methyl, and none of them to Zr or Hf), ωB97M-V is off by a mean of 18 kJ/mol (4.8%), and passes the marks that were set beforehand.", "check_of_the_search": "Of 139 random reactions that were searched again, with 2.5 times the effort and other random starts, 0 of 263 species and 2 of 32 saddles came out over 4 kJ/mol lower. The largest fall in a barrier was 41 kJ/mol (13%). The reaction enthalpies moved by a mean of 0.1 kJ/mol (0.04%). That leaves out 1 whose repeat hadn't ended.", "products_less_reactants": {"enthalpy_at_298_K_kJ_per_mol": {"ωB97M-V": 225.5, "PBE0-D3(BJ)": 221.5, "r²SCAN-D4": 223.9, "ωB97M(2)": 242.5, "CCSD(T)": 248.6}, "agreement": "The 5 values agree on its sign. They span 27 kJ/mol, or 12% of ωB97M-V's.", "its_parts_kJ_per_mol": {"ωB97M-V electronic energy": 232.5, "spin–orbit shift": 0.0, "PBE0-D3(BJ) zero-point energy": -7.5, "heating to 298 K": 0.4}, "PBE0-D3(BJ)_entropy_at_298_K_J_per_mol_K": 192, "ωB97M-V_Gibbs_energy_at_1_bar_kJ_per_mol": {"298 K": 168, "500 K": 128, "700 K": 89}, "D3(BJ)_dispersion's_part_of_PBE0's_value_kJ_per_mol": 31.2}, "the_broken_bond_in_PBE0-D3(BJ)": {"ligand": "SiMe3", "distances_Å": {"Ti–Si": 2.604}, "bond_order": 0.77, "relaxed_force_constant_N_per_m": 105, "ligand's_intrinsic_charge_e": -0.3, "ligand's_Bader_charge_e": -0.38, "electronic_energy_to_part_the_unrelaxed_fragments_kJ_per_mol": 248, "their_relaxation_afterwards_kJ_per_mol": {"the rest": -12, "the ligand": -7}}, "ceilings_on_the_rate": {"method": "A rough ceiling, as no path was searched: the equilibrium constant, times the rate at which the two products would rejoin if every collision of hard spheres 5 Å across did so, and at most kT/h. A barrier to rejoining, a change of spin or the need to line up makes the real rate lower, perhaps by powers of ten. It's the forward rate alone, in the high-pressure limit, so a small molecule at a reactor's pressure can be far slower, and a surface far faster. The rates aren't checked against measurements, and an error of 10 kJ/mol changes one 8-fold at 300 °C. The methods share their entropies, whose error can be tenfold too, and isn't in the spread.", "200 °C": {"log10_of_the_rate_per_s": {"ωB97M-V": -5.0, "PBE0-D3(BJ)": -4.6, "r²SCAN-D4": -4.8, "ωB97M(2)": -6.9, "CCSD(T)": -7.6}, "spread_across_methods_in_powers_of_ten": 3.0, "in_ωB97M-V": {"set_by": "the products' parting", "ΔH_kJ_per_mol": 223, "log10_of_the_prefactor_of_exp(−ΔH/RT)_per_s": 19.6}}, "300 °C": {"log10_of_the_rate_per_s": {"ωB97M-V": -0.7, "PBE0-D3(BJ)": -0.3, "r²SCAN-D4": -0.6, "ωB97M(2)": -2.2, "CCSD(T)": -2.8}, "spread_across_methods_in_powers_of_ten": 2.5, "in_ωB97M-V": {"set_by": "the products' parting", "ΔH_kJ_per_mol": 222, "log10_of_the_prefactor_of_exp(−ΔH/RT)_per_s": 19.5}}, "400 °C": {"log10_of_the_rate_per_s": {"ωB97M-V": 2.3, "PBE0-D3(BJ)": 2.6, "r²SCAN-D4": 2.4, "ωB97M(2)": 1.0, "CCSD(T)": 0.5}, "spread_across_methods_in_powers_of_ten": 2.1, "in_ωB97M-V": {"set_by": "the products' parting", "ΔH_kJ_per_mol": 220, "log10_of_the_prefactor_of_exp(−ΔH/RT)_per_s": 19.4}}}, "species": [{"species": "Ti(SiMe3)(NMe2)3", "name": "tris(dimethylamido)(trimethylsilyl)titanium", "formula": "C9H27N3SiTi", "spin": "singlet", "starts_relaxed": {"by the learned potential": 32, "by DFT, until clearly higher": 2}, "in_PBE0-D3(BJ)": {"bonds_to_the_centre": [{"ligand": "SiMe3", "count": 1, "distances_Å": {"Ti–Si": 2.604}, "bond_order": 0.77, "relaxed_force_constant_N_per_m": 105, "ligand's_intrinsic_charge_e": -0.3}, {"ligand": "NMe2", "count": 3, "distances_Å": {"Ti–N": 1.885}, "bond_order": 1.02, "relaxed_force_constant_N_per_m": 315, "ligand's_intrinsic_charge_e": -0.28}], "angles_degrees": {"N–Ti–N": [115], "N–Ti–Si": [103]}, "centre's_charge_e": {"intrinsic": 1.14, "Bader": 1.89}, "dipole_moment_D": 2.39, "highest_filled_level_eV": -5.59, "orbital_gap_eV": 5.01, "zero_point_energy_kJ_per_mol": 935.8, "entropy_at_298_K_J_per_mol_K": 662, "strongest_harmonic_infrared_bands_[cm⁻¹,km/mol]": [[851, 217], [986, 355], [1299, 147], [2978, 628], [3018, 213]], "atoms_Å": "Ti 0.000 0.000 0.000; C -2.571 -2.048 1.841; Si -0.982 -1.064 2.165; C -1.423 0.229 3.481; C 0.223 -2.271 2.996; H -2.977 -2.447 2.776; H -2.389 -2.892 1.171; H -3.339 -1.420 1.383; H -1.793 -0.255 4.391; H -2.201 0.910 3.128; H -0.552 0.830 3.752; H 0.513 -3.073 2.314; H 1.134 -1.764 3.322; H -0.236 -2.730 3.878; C -1.652 2.259 0.322; N -1.371 1.161 -0.572; C -2.237 1.135 -1.717; H -1.502 3.232 -0.168; H -2.687 2.224 0.687; H -1.003 2.223 1.203; H -2.157 2.064 -2.299; H -1.978 0.308 -2.380; H -3.290 1.023 -1.426; C 1.919 2.246 0.716; N 1.564 0.858 0.611; C 2.587 -0.025 1.118; H 2.845 2.462 0.165; H 2.084 2.544 1.761; H 1.133 2.879 0.302; H 2.264 -1.070 1.064; H 2.812 0.184 2.173; H 3.523 0.068 0.551; C 1.501 -2.097 -1.609; N 0.296 -1.489 -1.118; C -0.896 -2.192 -1.527; H 1.505 -2.144 -2.706; H 1.615 -3.126 -1.238; H 2.377 -1.526 -1.300; H -1.790 -1.728 -1.098; H -1.011 -2.198 -2.620; H -0.885 -3.236 -1.185"}}, {"species": "Ti(NMe2)3", "name": "tris(dimethylamido)titanium", "formula": "C6H18N3Ti", "spin": "doublet", "⟨S²⟩_in_ωB97M-V": 0.754, "starts_relaxed": {"by the learned potential": 32, "by DFT, until clearly higher": 1}, "in_PBE0-D3(BJ)": {"bonds_to_the_centre": [{"ligand": "NMe2", "count": 3, "distances_Å": {"Ti–N": 1.912}, "bond_order": 0.94, "relaxed_force_constant_N_per_m": 294, "ligand's_intrinsic_charge_e": -0.37}], "angles_degrees": {"N–Ti–N": [120]}, "centre's_charge_e": {"intrinsic": 1.12, "Bader": 1.73}, "centre's_intrinsic_spin_population": 1.11, "dipole_moment_D": 0.0, "highest_filled_level_eV": -4.65, "orbital_gap_eV": 4.0, "zero_point_energy_kJ_per_mol": 640.9, "entropy_at_298_K_J_per_mol_K": 517, "strongest_harmonic_infrared_bands_[cm⁻¹,km/mol]": [[599, 210], [991, 456], [1292, 172], [2966, 762], [3002, 274]], "atoms_Å": "Ti 0.000 0.000 0.000; C 2.470 1.646 0.042; N 1.031 1.610 0.056; C 0.455 2.928 0.118; H 2.889 0.636 0.031; H 2.859 2.181 -0.837; H 2.869 2.151 0.934; H 0.750 3.463 1.033; H -0.637 2.882 0.096; H 0.770 3.545 -0.736; C -2.789 -0.985 0.243; N -1.807 -0.005 0.630; C -2.342 0.972 1.542; H -2.372 -1.697 -0.473; H -3.659 -0.514 -0.237; H -3.162 -1.555 1.107; H -2.731 0.500 2.455; H -1.574 1.685 1.849; H -3.170 1.542 1.092; C 1.922 -1.640 -1.560; N 0.781 -1.607 -0.683; C 0.298 -2.927 -0.370; H 1.687 -2.147 -2.507; H 2.773 -2.170 -1.108; H 2.254 -0.629 -1.811; H -0.545 -2.882 0.324; H -0.036 -3.466 -1.269; H 1.077 -3.539 0.106"}}, {"species": "SiMe3", "name": "trimethylsilyl radical", "formula": "C3H9Si", "smiles": "C[Si](C)C", "spin": "doublet", "⟨S²⟩_in_ωB97M-V": 0.751}], "run_times": ["search over shapes, conformers and spins, with the learned potential OrbMol-v2, 3 runs (13 to 41 atoms): 19 to 570 s each on 4 vCPUs (AMD EPYC).", "PBE0-D3(BJ) relaxations and vibrations, in the DFT code, 2 runs (28 to 41 atoms): 239 to 898 s each on 16 vCPUs (AMD EPYC).", "single points in four functionals, with PBE0's charges and bond orders, in the DFT code, 2 runs (28 to 41 atoms): 211 to 438 s each on 16 vCPUs (AMD EPYC).", "PBE0-D3(BJ) relaxations and vibrations, in the DFT code (13 atoms): 36 s on 4 vCPUs (AMD EPYC).", "single points in four functionals, with PBE0's charges and bond orders, in the DFT code (13 atoms): 38 s on 4 vCPUs (AMD EPYC).", "CCSD(T) in a triple-zeta basis, and MP2 in a quadruple-zeta one, in the DFT code, 2 runs (28 to 41 atoms): 116 to 118 s each on one H200.", "CCSD(T) in a triple-zeta basis, and MP2 in a quadruple-zeta one, in the DFT code (13 atoms): 49 s on 16 vCPUs (AMD EPYC).", "PBE0-D3(BJ) single points of the two unrelaxed fragments, in the DFT code (28 atoms): 20 s on 16 vCPUs (AMD EPYC)."]}